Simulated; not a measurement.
{"formula": "La2NiO3F2", "space_group": "Cccm", "property": "vacancy", "of": {"defect": "O vacancy", "site": ["O", "8h", 0, 0.2265, 0.25], "charge": 0}, "method": {"name": "r²SCAN+U (U = 2.4 eV on Ni) supercell, relaxed in a fixed cell", "program": "dft", "known_error": ""}, "notes": ["It is in an antiferromagnetic supercell of 96 atoms that repeats every 11.3 Å.", "With a U, the energy of elemental O has a shift that is fitted to measured formation enthalpies.", "In the compound the chemical potential of O is at most its element's, and wherever it is lower, the vacancy costs less by as much.", "Only the neutral defect was calculated, though in a crystal with a gap a charged one may cost less.", "An element's sites are numbered in the order in which the structure lists them.", "The remaining notes are on the crystal's structure and ground state.", "In our tests on oxides of divalent Mn or Ni, the gap in r²SCAN with a U was mostly too narrow, by up to 1.8 eV.", "r²SCAN+U can choose the wrong magnetic order, or give one to a crystal that really has none."], "values": {"formation_energy_with_its_atom_put_in_its_element_eV": 5.41, "element_as": "O₂'s fitted energy", "change_of_net_moment_muB": 0.0}, "structure": {"cell": {"a": 5.802, "b": 12.98, "c": 5.65}, "sites": [["La", "8l", 0.2153, 0.8912, 0], ["Ni", "4e", 0.25, 0.25, 0], ["O", "4a", 0, 0, 0.25], ["O", "8h", 0, 0.2265, 0.25], ["F", "8l", 0.1381, 0.4094, 0]], "relaxed_in": "r²SCAN+U (U = 2.4 eV on Ni)", "starting_structure": "a calculated one from the Open Quantum Materials Database"}, "ground_state": {"method": "r²SCAN+U", "program": "dft", "energy_above_hull_meV_per_atom": 108, "magnetic_order": "antiferromagnetic"}, "notes_on_the_results": {"notes": ["Of the sites that DFT relaxed, the cheapest is O2.", "Relaxing moves the nearest atoms: 2 Ni by 0.08 Å inwards on average; 2 La by 0.04 Å outwards on average.", "The crystal's gap in r²SCAN+U is 3.24 eV, and the vacancy leaves 2.0 electrons in it, about 1.5 eV above the valence band. Further filled levels lie up to about 0.1 eV above the valence band.", "Taken as a simple anion's, the vacancy frees two electrons. A U can hold them on single atoms, so relaxations were started with them on chosen atoms, and with none chosen. In the lowest, they go mainly to 2 Ni at 2.0 Å from the empty site. The moment within those atoms' spheres is 1.3 μB, against 1.7 in the crystal. Every start ended in that state. Other placements may be lower.", "The vacancy is set against the supercell relaxed without it, which lies 0.06 eV under the undistorted crystal. A learned potential (PET-OMat) gave DFT its first guesses, and looked for other minima only at other sites. Also relaxed: O1, 0.62 eV higher (its largest move is F's 1.04 Å, its shortest new contact is F–La at 2.49 Å and its highest filled level lies about 2.1 eV above the valence band)."]}, "run_times": {"this_property": ["The learned potential PET-OMat, relaxations of a supercell with a vacancy (95 atoms, 2 defect positions): 47 s on 16 vCPUs (AMD EPYC).", "r²SCAN+U relaxation in a fixed cell, 6 runs (8 k-points, spin-polarised): from 3.3 min (96 atoms, 5 steps) to 5.8 min (95 atoms, 14 steps) on 16 vCPUs (Intel Xeon), summing to 28 min.", "r²SCAN+U single point (16 atoms, 48 k-points, spin-polarised): 18 s on 4 vCPUs (Intel Xeon).", "r²SCAN+U single point, 3 runs (spin-polarised): from 14 s (16 atoms, 96 k-points) to 2.0 min (95 atoms, 16 k-points) on 16 vCPUs, summing to 4.2 min.", "Together these used 8.9 vCPU-hours.", "Its runs, timed or not, include those on the perfect crystal, but not any shared ones behind its element's energy."]}}